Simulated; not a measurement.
{"formula": "Sr2WO5", "space_group": "C2/c", "property": "lattice thermal conductivity", "of": {"temperature_K": 300}, "method": {"name": "harmonic phonons by finite displacements in r²SCAN", "program": "Our DFT code for the forces and phonopy 4.13 for the interpolation, with our own scripts for the force constants and sums", "known_error": "In our tests of r²SCAN, 11 of 136 crystals with a measured structure had an imaginary mode, and in 7 crystals whose lowest mode was at 20i to 73i cm⁻¹, VASP's lay within 9 cm⁻¹ of it."}, "notes": ["The values leave out spin–orbit coupling.", "The remaining notes are on the crystal's structure and ground state.", "The gap in r²SCAN is typically 20 to 30% too narrow, by our tests."], "caution": "Some of these results are doubtful; see the notes after them.", "structure": {"cell": {"a": 11.365, "b": 5.675, "c": 7.717, "beta": 109.68}, "sites": [["Sr", "8f", 0.172, 0.474, 0.3356], ["W", "4a", 0, 0, 0], ["O", "4e", 0, 0.0697, 0.25], ["O", "8f", 0.1267, 0.2361, 0.5881], ["O", "8f", 0.129, 0.2256, 0.0394]], "relaxed_in": "r²SCAN", "starting_structure": "a calculated one from the Alexandria database"}, "values": {"conductivity_W_per_m_K": null}, "ground_state": {"method": "r²SCAN", "program": "our DFT code", "energy_above_hull_meV_per_atom": 64, "magnetic_order": "none"}, "notes_on_the_results": {"notes": ["No conductivity was calculated, since the Boltzmann equation needs every phonon to be real.", "There are imaginary modes at 3 of the 6 wavevectors that were calculated. The lowest calculated mode is 182i cm⁻¹ at Γ. It has 52% of its kinetic energy on W and 39% on O, and moves the atoms mostly along c. O moves furthest. So the crystal would distort at 0 K, unless zero-point motion prevents it. Heat can make such a structure stable, which harmonic phonons can't show.", "The remaining notes are on the crystal's structure and ground state.", "The crystal lies 64 meV per atom above another structure of this formula, one from our own calculations in space group C2/m.", "Another structure of this formula, one from the Materials Project in space group Pnma, lies 51 meV per atom below the crystal."]}, "run_times": {"this_property": ["Our DFT code, r²SCAN single point (16 atoms, 120 k-points): 22 s on 4 vCPUs (AMD EPYC).", "Our DFT code, r²SCAN single point, 118 runs: from 9 s (16 atoms, 120 k-points) to 40 s (32 atoms, 60 k-points) on 16 vCPUs (AMD EPYC), summing to 49 min.", "Our DFT code, r²SCAN DFPT permittivity and Born charges with their ground state (16 atoms, 45 k-points, further k-points of its own for the field's response): 16 s on 16 vCPUs (AMD EPYC).", "phonopy, phonon spectrum and thermal properties from given force constants (16 atoms): 9 s on 4 vCPUs (AMD EPYC).", "phonopy, phonon density of states from given force constants (16 atoms): 5 s on 4 vCPUs (AMD EPYC).", "Together these used 13 vCPU-hours."]}}